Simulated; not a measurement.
{"title": "First ligand exchange, on hydroxylated bixbyite Y₂O₃(111), with 3.1 bridging OH per nm²: InMe₃ binds at O–H and loses Me as CH₄", "sort": "first ligand exchange", "process": "Steps of this sort occur in a precursor's half-cycle of atomic layer deposition. These molecules and this surface are one of many combinations that were calculated for comparison, and need not be a working process.", "equation": "O–H* + InMe₃ → O–InMe₂* + CH₄", "notation": "A star marks what is bound to the surface. Me is methyl.", "surface": "hydroxylated bixbyite Y₂O₃(111), with 3.1 bridging OH per nm²", "molecules": ["InMe₃, trimethylindium (TMIn)", "CH₄, methane"], "series": [{"series": "on several surfaces: InMe₃ binds at X–H and loses Me as CH₄", "what_changes": "the surface", "here": "hydroxylated bixbyite Y₂O₃(111), with 3.1 bridging OH per nm²"}, {"series": "on hydroxylated bixbyite Y₂O₃(111), with 3.1 bridging OH per nm²: MMe₃ binds at O–H and loses Me as CH₄", "what_changes": "the central atom M", "here": "In"}], "method": {"slab": "The slab was cut from the bulk crystal, with 3 trilayers, of which the lowest is held. Water was split on it, at places that were sought with the learned potential PET-MAD and ranked in r²SCAN+rVV10. Its back has the same ending, which is held too. The cell has r²SCAN+rVV10's own lattice constants. For this record DFT relaxed all but the 49 held atoms of the slab's 138 (Y₄₈H₁₂O₇₈), in a periodic cell of 14.97 by 14.97 Å at 120° (1.94 nm²) that is 27.5 Å high.", "dft": "Plane-wave PAW DFT in our DFT code, with a cutoff of 540 eV (around which the plane waves fade out), the Γ point alone, Gaussian smearing of 0.01 eV and a dipole correction. Each gas is one molecule in a box, at the same cutoff. Structures were converged on r²SCAN+rVV10's own forces, to 0.03 eV/Å unless a doubt says otherwise, by our optimiser, in which a learned potential only chooses the next point. Each energy is then a single point with a search for lower electronic states, magnetic ones included. The values in HSE06-D3(BJ), rev-vdW-DF2, RPBE and ωB97M-V are such single points on r²SCAN+rVV10's structures, and not those methods' own minima or saddles. RPBE has no dispersion term, so can put a state that dispersion binds, as it does a large adsorbed molecule, far too high.", "search": "Paths were searched with the potential PET-MAD (PET-MAD-S 1.6, learned from r²SCAN without spin), with D3(BJ) added. From 16 choices of reacting atoms it relaxed 210 poses with the bonds half made, tried to climb from 32 of them to saddles, and drove the bonds from 20 other starts, and found 42 paths, repeats included. The choices were of these sorts: at an OH bonded to three Y, with that group's own hydrogen; at an OH bonded to three Y, with the proton of a neighbour, an OH bonded to three Y; at an O atom bonded to four Y, with the proton of a neighbour, an OH bonded to three Y; at an OH bonded to three Y, with that group's own hydrogen, from a start that also touches an O atom bonded to four Y; at an OH bonded to three Y, with that group's own hydrogen, from a start that also touches an OH bonded to three Y; at an OH bonded to three Y, with that group's own hydrogen, from a start that also touches an O atom bonded to three Y. A second learned potential made 167 further searches for saddles and relaxed 200 poses of the adsorbed gas. 6 of the lowest paths were then tried in DFT. The record gives one that runs downhill from the gas if there is one, and otherwise the lowest, preferring those without side reactions. Each saddle has a negative curvature in DFT, and was followed down on both sides. A lower path, or another reaction altogether, may exist. Any barrier between the gas and the path's start wasn't searched for in DFT.", "zero_point_terms": "They are harmonic, from the vibrations of 15 atoms at and around the reacting bonds, with all the others held. Each is for r²SCAN+rVV10's own states, and needn't suit a method whose value is between others. None is given for a value whose free molecule isn't wholly among those atoms.", "warnings": "The optimiser's points go through the program's interface for dynamics, which can warn of a trajectory's energy whenever the search jumps to an unrelated structure. A real change of electronic state at a given structure shows against its single point, and is then listed as a doubt."}, "known_errors": ["This sort of step missed our check against measurements. Against 4 measured apparent activation energies, of silanes with silica's OH and of water with Al–CH₃, with zero-point terms added, r²SCAN+rVV10 was off by 0.27 eV on average (31% of their mean size), and too low in 2. On the same structures the error was 0.26 eV (30%) in HSE06-D3(BJ), 0.28 eV (33%) in rev-vdW-DF2, 0.48 eV (56%) in RPBE. Of 5 differences over 0.3 eV between those cases, r²SCAN+rVV10 had the right sign in 3, and was off by 0.45 eV (55%) on average. One reference was measured in supercritical CO₂, and one is our slope through two measured rates. No barrier of a metal precursor, or on a nitride, was checked. As a rough test of energies, one molecule's ligand exchanges in r²SCAN+rVV10 released this share of a whole cycle's measured heat, which includes the film's condensation: 72% for Al₂O₃.", "In 97 random steps of this kind, searched with one potential, a second search with twice the tries found a path more than 0.1 eV lower, or one with no barrier, in 16, where barriers averaged 0.9 eV. Three slower ones hadn't ended, and neither search can find a mechanism that wasn't among its routes.", "On our structures, mostly of non-metals, VASP's single points repeated 133 of r²SCAN+rVV10's barriers to 0.008 eV on average (1% of their mean size), and 159 reaction energies to 0.012 eV (1%). A finer k-mesh moved such values by under 0.01 eV on average (under 1%), and by 0.17 eV at most.", "Energies are electronic ones, extrapolated to no smearing, with no zero-point, thermal or entropy terms and no spin–orbit coupling. They hold for this slab and coverage, and the slab's size wasn't varied for this case."], "reacting_bonds": {"site_and_mechanism": "at an OH bonded to three Y, with that group's own hydrogen, from a start that also touches an O atom bonded to three Y", "bonds_to_form": ["H133–C140", "In139–O127"], "bonds_to_break": ["O127–H133", "In139–C140"], "pairs_that_the_search_drew_together": ["In139–O125"]}, "outcome": "One saddle was found on the path.", "values": [{"quantity": "barrier", "definition": "The energy of the saddle less that of the adsorbed complex. The path itself starts 0.34 eV above the latter, and no barrier between those two was calculated.", "eV": {"r²SCAN+rVV10": 1.28, "HSE06-D3(BJ)": 1.41, "rev-vdW-DF2": 1.11, "RPBE": 0.93, "ωB97M-V": 1.52}, "agreement": "The slab's 4 methods with dispersion span 0.41 eV, or 32% of r²SCAN+rVV10's value.", "zero_point_term_to_add_eV": {"r²SCAN+rVV10": -0.13}}, {"quantity": "saddle's energy from the gas", "definition": "The energy of the saddle less that of the reactants apart. It's negative where the saddle lies below the gas's level.", "eV": {"r²SCAN+rVV10": -0.67, "HSE06-D3(BJ)": -0.66, "rev-vdW-DF2": -0.46, "RPBE": 0.51, "ωB97M-V": -0.45}, "agreement": "The slab's 4 methods with dispersion agree on the sign, and span 0.22 eV, or 33% of r²SCAN+rVV10's value. RPBE, without dispersion, has the opposite sign to r²SCAN+rVV10."}, {"quantity": "reverse barrier", "definition": "The energy of the saddle less that of the path's end.", "eV": {"r²SCAN+rVV10": 1.24, "HSE06-D3(BJ)": 1.23, "rev-vdW-DF2": 1.2, "RPBE": 1.29, "ωB97M-V": 1.38}, "agreement": "The slab's 4 methods with dispersion span 0.18 eV, or 15% of r²SCAN+rVV10's value.", "zero_point_term_to_add_eV": {"r²SCAN+rVV10": -0.12}}, {"quantity": "adsorption energy", "definition": "The energy of the adsorbed complex less that of the reactants apart. It's negative where the gas binds, before it reacts. Only places near the reacting sites were searched.", "eV": {"r²SCAN+rVV10": -1.96, "HSE06-D3(BJ)": -2.07, "rev-vdW-DF2": -1.57, "RPBE": -0.41, "ωB97M-V": -1.96}, "agreement": "The slab's 4 methods with dispersion agree on the sign, and span 0.50 eV, or 26% of r²SCAN+rVV10's value. RPBE, without dispersion, has the same sign as r²SCAN+rVV10."}, {"quantity": "reaction energy", "definition": "The energy of the products apart less that of the reactants apart. It's negative where the step releases energy. The surface after was relaxed from this path's end, and may not be in its lowest form.", "eV": {"r²SCAN+rVV10": -1.7, "HSE06-D3(BJ)": -1.64, "rev-vdW-DF2": -1.49, "RPBE": -0.86, "ωB97M-V": -1.62}, "agreement": "The slab's 4 methods with dispersion agree on the sign, and span 0.21 eV, or 12% of r²SCAN+rVV10's value. RPBE, without dispersion, has the same sign as r²SCAN+rVV10."}, {"quantity": "reaction energy before anything leaves", "definition": "The energy of the path's end less that of the reactants apart.", "eV": {"r²SCAN+rVV10": -1.91, "HSE06-D3(BJ)": -1.89, "rev-vdW-DF2": -1.66, "RPBE": -0.77, "ωB97M-V": -1.83}, "agreement": "The slab's 4 methods with dispersion agree on the sign, and span 0.25 eV, or 13% of r²SCAN+rVV10's value. RPBE, without dispersion, has the same sign as r²SCAN+rVV10."}, {"quantity": "desorption energy of what leaves", "definition": "The energy of the products apart less that of the path's end. It includes the surface's relaxation afterwards, and no barrier to it was searched for.", "eV": {"r²SCAN+rVV10": 0.21, "HSE06-D3(BJ)": 0.25, "rev-vdW-DF2": 0.17, "RPBE": -0.08, "ωB97M-V": 0.21}, "agreement": "The slab's 4 methods with dispersion agree on the sign, and span 0.08 eV, or 38% of r²SCAN+rVV10's value. RPBE, without dispersion, has the opposite sign to r²SCAN+rVV10.", "zero_point_term_to_add_eV": {"r²SCAN+rVV10": -0.04}}], "rate_constants": {"about": "log₁₀ of rates in s⁻¹ over one saddle at one site, by harmonic transition-state theory. Each takes its method's energies, and r²SCAN+rVV10's quantum vibrations of the atoms that the zero-point terms cover, with those under 50 cm⁻¹ raised to that. The spread is that of the methods with dispersion. It isn't the whole error, since tunnelling, other paths, anharmonic motion and the other atoms' entropy are left out. None is given where a barrier is too low for the theory, or from a molecule that the method binds by under 3kT. They haven't been checked against measurements, and aren't rates of growth or etching.", "tables": [{"of": "From the adsorbed complex over the saddle. The molecule can desorb instead, so this doesn't rank gases by how readily they react.", "rates": [{"celsius": 100, "log10_per_second": {"r²SCAN+rVV10": -2.8, "HSE06-D3(BJ)": -4.6, "rev-vdW-DF2": -0.5, "RPBE": 2.0, "ωB97M-V": -6.0}, "spread_in_decades": 5.5}, {"celsius": 200, "log10_per_second": {"r²SCAN+rVV10": 0.5, "HSE06-D3(BJ)": -0.9, "rev-vdW-DF2": 2.4, "RPBE": 4.3, "ωB97M-V": -2.0}, "spread_in_decades": 4.4}, {"celsius": 300, "log10_per_second": {"r²SCAN+rVV10": 2.7, "HSE06-D3(BJ)": 1.5, "rev-vdW-DF2": 4.2, "RPBE": 5.8, "ωB97M-V": 0.6}, "spread_in_decades": 3.6}, {"celsius": 400, "log10_per_second": {"r²SCAN+rVV10": 4.2, "HSE06-D3(BJ)": 3.2, "rev-vdW-DF2": 5.5, "RPBE": 6.9, "ωB97M-V": 2.5}, "spread_in_decades": 3.0}]}, {"of": "Backwards from the path's end over the saddle. The molecule can desorb instead, so this doesn't rank gases by how readily they react.", "rates": [{"celsius": 100, "log10_per_second": {"r²SCAN+rVV10": -3.6, "HSE06-D3(BJ)": -3.5, "rev-vdW-DF2": -3.1, "RPBE": null, "ωB97M-V": -5.6}, "spread_in_decades": 2.5}, {"celsius": 200, "log10_per_second": {"r²SCAN+rVV10": -0.5, "HSE06-D3(BJ)": -0.4, "rev-vdW-DF2": -0.1, "RPBE": null, "ωB97M-V": -2.0}, "spread_in_decades": 1.9}, {"celsius": 300, "log10_per_second": {"r²SCAN+rVV10": 1.5, "HSE06-D3(BJ)": 1.6, "rev-vdW-DF2": null, "RPBE": null, "ωB97M-V": 0.3}}, {"celsius": 400, "log10_per_second": {"r²SCAN+rVV10": null, "HSE06-D3(BJ)": 3.1, "rev-vdW-DF2": null, "RPBE": null, "ωB97M-V": null}}]}]}, "notes": ["A separate search over sites and conformers found no product of this equation alone that lies more than 0.05 eV below this path's."], "states": {"about": "All of these are r²SCAN+rVV10's, unless a key names another method. An atom's number is its place in the cell, and a bonded neighbour is any atom within about 1.3 times the sum of the covalent radii, which at a saddle can be a mere contact. Energies count from the surface before the step, with any arriving gas far away. An imaginary wavenumber is from DFT's curvature along a direction that the optimiser's model gave, so its size is a lower limit. Stiff vibrations are the harmonic ones above 1300 cm⁻¹, of the atoms around the reacting bonds alone. A slab's gap and edges are those of the whole thin slab at its k-points, surface states and underside included, so they aren't the material's own. Where a molecule has no bound empty level, its LUMO is a state of its box. The dipole is the whole cell's, and is positive where its positive end is on top.", "in_order": [{"state": "the surface before the step", "is": "a minimum", "lengths_Å": {"O127–H133": 0.96}, "stiff_vibrations_per_cm": [3838], "bonded_neighbours_Å": {"O125": "Y113 2.20, Y105 2.22, Y116 2.23", "O127": "H133 0.96, Y108 2.40, Y105 2.45, Y115 2.47", "H133": "O127 0.96"}, "bader_charges_e": {"O125": -1.46, "O127": -1.36, "H133": 0.56}, "gap_eV": {"r²SCAN+rVV10": 3.87, "HSE06-D3(BJ)": 4.67}, "band_edges_from_the_vacuum_eV": {"r²SCAN+rVV10": {"highest_filled": -5.13, "lowest_empty": -1.26}, "HSE06-D3(BJ)": {"highest_filled": -5.8, "lowest_empty": -1.14}}, "dipole_e_Å": 0.03}, {"state": "the arriving gas", "is": "a molecule of InC₃H₉", "lengths_Å": {"In139–C140": 2.17}, "stiff_vibrations_per_cm": [1450, 1453, 3035, 3106, 3128], "bonded_neighbours_Å": {"In139": "C140 2.17, C144 2.17, C148 2.17", "C140": "H143 1.09, H142 1.09, H141 1.09, In139 2.17"}, "bader_charges_e": {"In139": 1.23, "C140": -0.38}, "homo_lumo_gap_eV": {"r²SCAN+rVV10": 4.75, "HSE06-D3(BJ)": 5.39}}, {"state": "the adsorbed complex", "is": "a minimum off the path, the lowest that was found with the gas whole, which may lie at another site", "energy_eV": -1.96, "lengths_Å": {"In139–C140": 2.19, "In139–O122": 2.17, "In139–Y104": 3.43}, "stiff_vibrations_per_cm": [1463, 1473, 3008, 3088, 3101, 3840], "bonded_neighbours_Å": {"Y104": "O100 2.19, O101 2.25, O80 2.26, O94 2.26, O122 2.35, C148 2.94", "O122": "In139 2.17, Y106 2.25, Y111 2.32, Y104 2.35", "In139": "O122 2.17, C140 2.19, C144 2.20, C148 2.26", "C140": "H142 1.09, H143 1.09, H141 1.09, In139 2.19"}, "bader_charges_e": {"Y104": 2.21, "O122": -1.44, "In139": 1.34, "C140": -0.38, "sum over the atoms from the gas": -0.15}, "gap_eV": {"r²SCAN+rVV10": 3.93, "HSE06-D3(BJ)": 4.71}, "dipole_e_Å": -0.35, "other_bonds_since_the_reactants": "Y104–C148 and O122–In139 formed"}, {"state": "the path's start", "is": "a minimum", "energy_eV": -1.61, "lengths_Å": {"H133–C140": 2.38, "In139–O127": 4.14, "O127–H133": 0.96, "In139–C140": 2.21, "In139–O125": 2.23}}, {"state": "the saddle", "is": "a saddle", "energy_eV": -0.67, "lengths_Å": {"H133–C140": 1.36, "In139–O127": 3.56, "O127–H133": 1.31, "In139–C140": 2.53, "In139–O125": 2.13}, "angles_deg": {"O127–H133–C140": 161, "In139–C140–H133": 78, "H133–O127–In139": 35, "C140–In139–O127": 47}, "imaginary_wavenumber_per_cm": 1233, "stiff_vibrations_per_cm": [1425, 1471, 1554, 2973, 3035, 3084], "bonded_neighbours_Å": {"O125": "In139 2.13, Y113 2.35, Y116 2.35, Y105 2.38", "O127": "Y105 2.29, Y108 2.29, Y115 2.39", "H133": "C140 1.36", "In139": "O125 2.13, C148 2.15, C144 2.18, C140 2.53", "C140": "H141 1.09, H143 1.10, H142 1.10, H133 1.36, In139 2.53"}, "bader_charges_e": {"O125": -1.44, "O127": -1.42, "H133": 0.42, "In139": 1.39, "C140": -0.4}, "gap_eV": {"r²SCAN+rVV10": 3.87, "HSE06-D3(BJ)": 4.62}, "dipole_e_Å": -0.23}, {"state": "the path's end", "is": "a minimum", "energy_eV": -1.91, "lengths_Å": {"H133–C140": 1.09, "In139–O127": 2.21, "O127–H133": 2.58, "In139–C140": 4.27, "In139–O125": 2.23}, "bonded_neighbours_Å": {"O125": "In139 2.23, Y116 2.33, Y105 2.37, Y113 2.41", "O127": "In139 2.21, Y108 2.30, Y105 2.31, Y115 2.56", "H133": "C140 1.09", "In139": "C148 2.17, C144 2.18, O127 2.21, O125 2.23", "C140": "H142 1.09, H141 1.09, H143 1.09, H133 1.09"}, "bader_charges_e": {"O125": -1.45, "O127": -1.43, "H133": 0.0, "In139": 1.42, "C140": -0.04}, "gap_eV": {"r²SCAN+rVV10": 3.88, "HSE06-D3(BJ)": 4.68}, "dipole_e_Å": -0.3}, {"state": "the surface after the step", "is": "a minimum", "lengths_Å": {"In139–O127": 2.21, "In139–O125": 2.23}, "bonded_neighbours_Å": {"O125": "In139 2.23, Y116 2.32, Y105 2.37, Y113 2.41", "O127": "In139 2.21, Y108 2.30, Y105 2.31, Y115 2.56", "In139": "C148 2.17, C144 2.18, O127 2.21, O125 2.23"}, "bader_charges_e": {"O125": -1.45, "O127": -1.43, "In139": 1.43}, "gap_eV": {"r²SCAN+rVV10": 3.88, "HSE06-D3(BJ)": 4.68}, "band_edges_from_the_vacuum_eV": {"r²SCAN+rVV10": {"highest_filled": -5.4, "lowest_empty": -1.53}, "HSE06-D3(BJ)": {"highest_filled": -6.08, "lowest_empty": -1.4}}, "dipole_e_Å": -0.29}, {"state": "the leaving gas", "is": "a molecule of CH₄", "lengths_Å": {"H133–C140": 1.09}, "bonded_neighbours_Å": {"H133": "C140 1.09", "C140": "H143 1.09, H141 1.09, H142 1.09, H133 1.09"}, "bader_charges_e": {"H133": 0.0, "C140": 0.02}, "homo_lumo_gap_eV": {"r²SCAN+rVV10": 9.73, "HSE06-D3(BJ)": 10.18}}]}, "structures": {"about": "Positions in Å of the reacting groups and the atoms that hold them, with the vacuum along +z. The slab is periodic in its plane, so two bonded atoms may be printed a cell apart. The minima and saddles are r²SCAN+rVV10's.", "the path's start": "Y105 5.60 9.90 14.18; Y108 7.49 12.96 14.29; Y113 7.67 6.53 14.56; Y115 3.84 13.10 14.58; Y116 9.21 9.75 14.59; O125 7.23 8.68 15.23; O127 5.74 11.90 15.54; H133 5.91 11.67 16.46; In139 6.87 8.38 17.41; C140 7.05 10.46 18.16; H141 7.64 11.09 17.48; H142 7.56 10.46 19.13; H143 6.07 10.92 18.31; C144 8.67 7.15 17.79; H145 9.54 7.80 17.94; H146 8.94 6.40 17.04; H147 8.51 6.60 18.72; C148 4.94 7.38 17.69; H149 4.73 7.22 18.75; H150 4.15 7.99 17.25; H151 4.98 6.41 17.18", "the saddle": "Y105 5.59 9.94 14.17; Y108 7.44 12.91 14.33; Y113 7.66 6.54 14.55; Y115 3.90 13.06 14.61; Y116 9.24 9.77 14.58; O125 7.26 8.73 15.34; O127 5.77 11.83 15.45; H133 6.04 11.42 16.66; In139 6.87 9.06 17.40; C140 6.29 11.45 18.00; H141 7.28 11.86 18.18; H142 6.04 10.82 18.86; H143 5.57 12.27 18.08; C144 8.88 9.26 18.22; H145 9.45 10.02 17.68; H146 9.41 8.31 18.15; H147 8.83 9.56 19.26; C148 5.12 7.93 17.96; H149 4.99 7.90 19.05; H150 4.26 8.40 17.48; H151 5.23 6.92 17.57", "the path's end": "Y105 5.60 9.91 14.09; Y108 7.46 12.90 14.33; Y113 7.63 6.60 14.60; Y115 3.90 13.05 14.64; Y116 9.23 9.78 14.58; O125 7.26 8.85 15.40; O127 5.89 11.70 15.52; H133 5.54 13.23 17.57; In139 6.54 10.20 17.01; C140 5.19 14.09 18.14; H141 6.03 14.51 18.71; H142 4.43 13.77 18.84; H143 4.78 14.84 17.47; C144 8.29 10.80 18.18; H145 9.23 10.40 17.78; H146 8.17 10.41 19.19; H147 8.36 11.88 18.25; C148 4.70 9.47 17.89; H149 4.69 9.59 18.97; H150 3.87 10.02 17.45; H151 4.57 8.41 17.64"}, "run_times": ["search for the step's paths with the learned potential PET-MAD and D3(BJ) (151 atoms): 7,356 s on 16 vCPUs (AMD EPYC).", "first guesses at the step's saddles with the learned potential PET-MAD and D3(BJ) (151 atoms): 459 s on 16 vCPUs (AMD EPYC).", "searches for saddles and their ends with a learned potential, and not DFT, 3 runs (151 atoms): 31 to 303 s each on one shared H100.", "turning groups about their bonds, with no energies: 3 s on 4 vCPUs (Intel Xeon).", "relaxations with a learned potential, and not DFT, 2 runs (146 to 151 atoms): 31 to 34 s each on one shared H100.", "checks of the proposed structures with the learned potential PET-MAD and D3(BJ), 2 runs (151 atoms): 52 to 208 s each on 8 vCPUs (AMD EPYC, Intel Xeon).", "r²SCAN+rVV10 relaxation in our DFT code, with the learned potential PET-MAD choosing the steps, 10 runs (138 to 151 atoms): 77 to 367 s each on 16 vCPUs (AMD EPYC, Intel Xeon).", "r²SCAN+rVV10 single point in our DFT code, with a search for lower electronic states, 13 runs (138 to 151 atoms): 131 to 571 s each on 16 vCPUs (AMD EPYC, Intel Xeon).", "r²SCAN+rVV10 relaxation of a molecule in our DFT code, with the learned potential PET-MAD choosing the steps, 3 runs (5 to 13 atoms): 13 to 21 s each on 8 vCPUs (AMD EPYC).", "r²SCAN+rVV10 single point of a molecule in our DFT code, with a search for lower electronic states, 3 runs (5 to 13 atoms): 17 to 23 s each on 8 vCPUs (AMD EPYC, AMD EPYC 9755).", "r²SCAN+rVV10 search for saddles and their ends in our DFT code, with the learned potential PET-MAD choosing the steps (151 atoms): 1,762 s on 16 vCPUs (AMD EPYC).", "search for the lowest product with the learned potential PET-MAD and D3(BJ) (151 atoms): 543 s on 16 vCPUs (AMD EPYC).", "rev-vdW-DF2 single point of a molecule in our DFT code, with a search for lower electronic states, 2 runs (5 to 13 atoms): 17 to 50 s each on 8 vCPUs (AMD EPYC 9755, Intel Xeon).", "RPBE single point of a molecule in our DFT code, with a search for lower electronic states, 2 runs (5 to 13 atoms): 7 to 12 s each on 8 vCPUs (AMD EPYC, AMD EPYC 9755).", "HSE06-D3(BJ) single point of a molecule in our DFT code, with a search for lower electronic states, 2 runs (5 to 13 atoms): 16 to 27 s each on 8 vCPUs (AMD EPYC, AMD EPYC 9755).", "ωB97M-V single point of a molecule in our DFT code, with a search for lower electronic states, 2 runs (5 to 13 atoms): 52 to 71 s each on 8 vCPUs (AMD EPYC, AMD EPYC 9755).", "rev-vdW-DF2 single point in our DFT code, with a search for lower electronic states (138 atoms): 287 s on 16 vCPUs (Intel Xeon).", "RPBE single point in our DFT code, with a search for lower electronic states (138 atoms): 62 s on 16 vCPUs (AMD EPYC).", "HSE06-D3(BJ) single point in our DFT code, with a search for lower electronic states (138 atoms): 23 s on one H200.", "ωB97M-V single point in our DFT code, with a search for lower electronic states (138 atoms): 56 s on one H200.", "rev-vdW-DF2 single points on 4 structures in our DFT code, with a search for lower electronic states (151 atoms): 319 s on 16 vCPUs (AMD EPYC).", "RPBE single points on 4 structures in our DFT code, with a search for lower electronic states (151 atoms): 792 s on 16 vCPUs (Intel Xeon).", "HSE06-D3(BJ) single points on 4 structures in our DFT code, with a search for lower electronic states (151 atoms): 3,655 s on 16 vCPUs (AMD EPYC 9755).", "a run of our DFT code that needed more memory (146 atoms): 753 s on 16 vCPUs (AMD EPYC).", "ωB97M-V single points on 4 structures in our DFT code, with a search for lower electronic states (151 atoms): 233 s on one H100.", "r²SCAN+rVV10 force constants by finite differences in our DFT code, 5 runs (138 to 151 atoms): 1,057 to 3,854 s each on 16 vCPUs (AMD EPYC 9755, Intel Xeon).", "r²SCAN+rVV10 force constants by finite differences in our DFT code, 2 runs (5 to 13 atoms): 106 to 367 s each on 8 vCPUs (AMD EPYC 9755, Intel Xeon)."]}